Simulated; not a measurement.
{"formula": "SiP2O7", "space_group": "P2_1/c", "property": "elastic stiffness", "method": {"name": "r²SCAN, from the stresses under strains of about 1% with the atoms relaxed, at 0 K", "program": "dft", "known_error": "In our tests of r²SCAN on semiconductors and insulators without moments, the bulk modulus was typically 6% from the measured one (167 crystals), and the shear modulus 4%, mostly too high (57)."}, "notes": ["The constants are the independent ones, in Voigt's notation, with x along a and y in the plane of a and b.", "The first three moduli are a polycrystal's, as Hill's means of Reuss's and Voigt's bounds, and they give the sound speeds and the Debye temperature. The hydrostatic bulk modulus is a single crystal's, in the limit of zero pressure. The minimum conductivity is Cahill's estimate of what vibrations alone would carry in the same solid fully disordered, at high temperature, and isn't the crystal's.", "An elastically stable crystal can still have unstable vibrations.", "The remaining notes are on the crystal's structure and ground state.", "The gap in r²SCAN is typically 20 to 30% too narrow, by our tests."], "values": {"bulk_modulus_GPa": 85.6, "shear_modulus_GPa": 78.0, "young_modulus_GPa": 179, "poisson_ratio": 0.15, "elastically_stable": true, "elastic_constants_GPa": {"C11": 178, "C12": 57.1, "C13": 7.4, "C22": 224, "C23": 29.0, "C33": 193, "C44": 93.8, "C55": 77.0, "C66": 60.5, "C15": -2.0, "C25": -7.7, "C35": -3.2, "C46": 10.9}, "density_g_per_cm3": 3.03, "hydrostatic_bulk_modulus_GPa": 84.2, "bulk_modulus_bounds_GPa": [84.2, 87.0], "shear_modulus_bounds_GPa": [76.2, 79.7], "universal_anisotropy_index": 0.26, "bulk_over_shear_modulus": 1.1, "young_moduli_along_x_y_z_GPa": [164, 201, 190], "linear_compressibilities_along_x_y_z_per_TPa": [4.55, 2.73, 4.6], "longitudinal_sound_speed_km_per_s": 7.92, "transverse_sound_speed_km_per_s": 5.08, "mean_sound_speed_km_per_s": 5.58, "debye_temperature_K": 745, "minimum_lattice_thermal_conductivity_W_per_m_K": 2.0}, "measured": ["Measured on SiP2O7 (AIII, monoclinic, P21/c): density 3.046 g/cm³ (single crystal, X-ray density, X-ray diffraction)."], "structure": {"cell": {"a": 4.743, "b": 6.336, "c": 14.761, "beta": 90.08}, "sites": [["Si", "4e", 0.2501, 0.0827, 0.1352], ["P", "4e", 0.2544, 0.1912, 0.9274], ["P", "4e", 0.2616, 0.6057, 0.8316], ["O", "4e", 0.048, 0.7415, 0.3685], ["O", "4e", 0.0506, 0.634, 0.5913], ["O", "4e", 0.1631, 0.0071, 0.2472], ["O", "4e", 0.2879, 0.0634, 0.4107], ["O", "4e", 0.339, 0.1678, 0.0253], ["O", "4e", 0.4509, 0.2049, 0.6796], ["O", "4e", 0.4552, 0.0821, 0.863]], "relaxed_in": "r²SCAN", "starting_structure": "a measured one from the Crystallography Open Database"}, "ground_state": {"method": "r²SCAN", "program": "dft", "energy_above_hull_meV_per_atom": 0, "magnetic_order": "none"}, "run_times": {"this_property": ["r²SCAN relaxation in a fixed cell for the elastic constants, 9 runs (40 atoms, 48 k-points): from 13 s (1 step) to 57 s (6 steps) on 16 vCPUs, summing to 5.0 min."]}}